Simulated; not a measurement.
{"formula": "MgMn3F8", "space_group": "Pm-3m", "property": "magnetic ordering temperature, exchange couplings and magnons", "method": {"name": "r²SCAN+U (U = 1.7 eV on Mn) fit to collinear orders' energies, with a classical Monte Carlo", "program": "The DFT code and UppASD 6.0.2", "known_error": "On oxides and fluorides with a U it was mostly too low, and came within a quarter of the measured ordering temperature for 7 of 9 in our first test but only 1 of 11 in a second, where it gave 0.1 to 2 times the measured one, and it was far too high for a ferromagnetic iodide."}, "notes": ["These values belong to the calculated collinear order, which may well not be the real one, and another order would have others.", "The couplings are from the energies of collinear orders, with the relaxed crystal held. 13 runs were made, in cells of up to 24 atoms. The k-meshes have 48 to 125 points.", "The model leaves out anisotropy, which can hold a collinear order against a small gain.", "The Curie–Weiss temperature is much rougher than an ordering temperature, and can have the wrong sign where couplings compete.", "A coupling's neighbours are the number of such pairs that an atom of its first site has, on average.", "With the same couplings, quantum spins S would have mean-field and Curie–Weiss temperatures (S + 1)/S times as large as these classical ones.", "With a U the couplings and magnons may still be too strong. Classical spins order too low, which can hide that in the temperature.", "The remaining notes are on the crystal's structure and ground state.", "In our tests on five chlorides and bromides, the gap in r²SCAN with a U was up to 1.5 eV too narrow. We have tested no fluoride, whose gap may be several eV too narrow.", "r²SCAN+U can choose the wrong magnetic order, or give one to a crystal that really has none."], "caution": "Some of these results are doubtful; see the notes after them.", "structure": {"cell": {"a": 5.117}, "sites": [["Mg", "1a", 0, 0, 0], ["Mn", "3c", 0, 0.5, 0.5], ["F", "8g", 0.2451, 0.2451, 0.2451]], "relaxed_in": "r²SCAN+U (U = 1.7 eV on Mn)", "starting_structure": "a calculated one from the Alexandria database"}, "values": {"neel_temperature_K": null, "mean_field_temperature_K": null, "curie_weiss_temperature_K": -21, "model_keeps_the_order": false, "magnon_bandwidth_meV": null, "mean_spins_with_what_they_induce_μB": {"Mn": 5.0}, "chief_couplings": [{"pair": "Mn–Mn", "distance_Å": 3.62, "neighbours": 8, "spins": "67% opposed", "J_meV": -0.54}, {"pair": "Mn–Mn", "distance_Å": 5.12, "neighbours": 4, "spins": "33% opposed", "J_meV": -0.21}, {"pair": "Mn–Mn", "distance_Å": 5.12, "neighbours": 2, "spins": "33% opposed", "J_meV": -0.15}, {"pair": "Mn–Mn", "distance_Å": 6.27, "neighbours": 16, "spins": "33% opposed", "J_meV": 0.01}, {"pair": "Mn–Mn", "distance_Å": 7.24, "neighbours": 8, "spins": "67% opposed", "J_meV": -0.01}, {"pair": "Mn–Mn", "distance_Å": 7.24, "neighbours": 4, "spins": "67% opposed", "J_meV": 0.0}]}, "ground_state": {"method": "r²SCAN+U", "program": "dft", "energy_above_hull_meV_per_atom": 68, "magnetic_order": "antiferromagnetic", "kind_of_order_is_decided_in_this_method": false}, "notes_on_the_results": {"notes": ["They are fitted to E = −Σ J e·e over pairs of unit vectors, so a positive J favours parallel spins. There are 6 couplings, out to 7.2 Å, which take in those of longer bonds. The fit misses the energies by 0.00 meV per spin, where those energies span 3.3 meV per spin.", "All of one atom's couplings add up to: Mn +1.16 meV. In such a sum each counts as positive where it favours this order. In the model, parallel spins lie 3.3 meV per spin above this order, with the structure held.", "Cooled in UppASD, the model ends in a spiral or canted state, 0.41 meV per spin below this order. That gain is 41.7% of the cooled state's energy. In that state the Mn–Mn pairs at 3.62 Å that are parallel in this order have a mean cosine of −0.50, and the Mn–Mn pairs at 3.62 Å that are opposed in this order have a mean cosine of −0.50.", "In a classical Monte Carlo (UppASD) the cooled state orders at 3.2 K, against 7.7 K in mean field. Since that state isn't the collinear order that was calculated, neither of its temperatures is given as a value.", "The remaining notes are on the crystal's structure and ground state.", "The magnetic order is undecided, since the lowest states are too close to rank with confidence.", "The gap depends on the order: in r²SCAN+U and on the same k-points, another state, with a net moment of 5.0 μB per formula unit, has a gap that is 0.19 eV narrower."]}, "run_times": {"this_property": ["r²SCAN+U single point, 12 runs (spin-polarised): from 6 s (12 atoms, 5×5×5 k-mesh) to 28 s (24 atoms, 48 k-points) on 4 vCPUs (AMD EPYC), summing to 3.1 min.", "r²SCAN+U single point (24 atoms, 75 k-points, spin-polarised): 7 s on 16 vCPUs (AMD EPYC).", "UppASD, classical Heisenberg Monte Carlo temperature scan with the model's ground state (6 spins and 126 couplings per cell, supercells of some thousands of spins): 32 s on 16 vCPUs (AMD EPYC).", "Together these used 23 vCPU-minutes."]}}